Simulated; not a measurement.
{"formula": "Zr3Au5", "space_group": "P4/mmm", "property": "electric field gradients and quadrupole couplings", "method": {"name": "r²SCAN", "program": "dft", "known_error": "These runs use the DFT code's usual PAW data, as the ground state did."}, "notes": ["The gradients are for atoms at rest. Vzz is the tensor's principal value of largest size. A coupling is the size of eQVzz/h, for the isotope's tabulated quadrupole moment Q (Stone, IAEA, INDC(NDS)-0833, 2021). A site's number counts its element's sites in the structure's order.", "Spin–orbit coupling is left out, which can move the gradients at and beside Au. In our tests it moved some heavy elements' by next to nothing, and Bi's in Bi₂Se₃ by over half.", "The gradients are those of the magnetic state, whose order, uneven filling of the orbitals or slight distortion can give a site a gradient or an asymmetry that the structure's symmetry forbids. Where it makes a site's atoms differ, the largest is given. An NQR line leaves out the hyperfine field of that order, which would split it."], "caution": "Some of these results are doubtful; see the notes after them.", "structure": {"cell": {"a": 3.555, "c": 12.084}, "sites": [["Zr", "1a", 0, 0, 0], ["Zr", "2h", 0.5, 0.5, 0.3648], ["Au", "1b", 0, 0, 0.5], ["Au", "2g", 0, 0, 0.2446], ["Au", "2h", 0.5, 0.5, 0.1223]], "relaxed_in": "r²SCAN", "starting_structure": "a calculated one from the Alexandria database"}, "values": {"sites": {"Zr1": {"Vzz_1e21_V_per_m2": 1.37, "asymmetry": 0.0, "isotope": "91Zr", "quadrupole_coupling_size_MHz": 5.82, "highest_NQR_line_MHz": 1.75}, "Zr2": {"Vzz_1e21_V_per_m2": -1.37, "asymmetry": 0.0, "isotope": "91Zr", "quadrupole_coupling_size_MHz": 5.83, "highest_NQR_line_MHz": 1.75}, "Au1": {"Vzz_1e21_V_per_m2": -1.24, "asymmetry": 0.0, "Vzz_axis": "along c (towards a neighbouring Au)", "isotope": "197Au", "quadrupole_coupling_size_MHz": 16.4, "highest_NQR_line_MHz": 8.18}, "Au2": {"Vzz_1e21_V_per_m2": -6.58, "asymmetry": 0.0, "Vzz_axis": "along c (along its bonds to Au and Zr)", "isotope": "197Au", "quadrupole_coupling_size_MHz": 87.0, "highest_NQR_line_MHz": 43.5}, "Au3": {"Vzz_1e21_V_per_m2": -5.69, "asymmetry": 0.0, "Vzz_axis": "along c (along its bonds to Au and Zr)", "isotope": "197Au", "quadrupole_coupling_size_MHz": 75.2, "highest_NQR_line_MHz": 37.6}}}, "ground_state": {"method": "r²SCAN", "program": "dft", "energy_above_hull_meV_per_atom": 37, "magnetic_order": "ferrimagnetic", "kind_of_order_is_decided_in_this_method": false}, "notes_on_the_results": {"notes": ["At Au1, a coarser mesh of k-points changes the gradient by 7%.", "By Löwdin's projections in the DFT code, Au1's d orbitals hold 9.57 electrons, and dxy + dx²−y² − (dxz + dyz)/2 − dz² is −0.04, with z along the axis of Vzz; Au2's d orbitals hold 9.56 electrons, and dxy + dx²−y² − (dxz + dyz)/2 − dz² is +0.04, with z along the axis of Vzz; Au3's d orbitals hold 9.58 electrons, and dxy + dx²−y² − (dxz + dyz)/2 − dz² is +0.05, with z along the axis of Vzz. These counts move charge from anions to cations, so they compare only between sites with like neighbours, and to about 0.03 electron. A positive imbalance makes Vzz more positive, but uneven p orbitals, which aren't counted, often outweigh it.", "The gradient at Au1, Au2 and Au3 is less sure than the known error says. Those of linear gold(I) were 11 to 38% too small, and those of square-planar gold(III) up to 1.9 mm/s off, most of all where the measured one is near zero.", "At Zr1 and Zr2, a coarser mesh of k-points may change the gradient by up to a quarter, or by 0.04 × 10²¹ V/m² where it is small.", "The remaining notes are on the crystal's structure and ground state.", "The magnetic order is undecided, since the lowest states are too close to rank with confidence. DFT often gives a metal weak moments that the real one lacks, so this one's may not be real."]}, "run_times": {"this_property": ["r²SCAN single point with electric field gradients (8 atoms, 2,560 k-points, spin-polarised): 50 s on 16 vCPUs (Intel Xeon).", "r²SCAN single point with electric field gradients on a coarser k-mesh as a check (8 atoms, 1,296 k-points, spin-polarised): 3.9 min on 4 vCPUs (Intel Xeon).", "r²SCAN single point (8 atoms, 576 k-points, spin-polarised): 1.7 min on 4 vCPUs (AMD EPYC).", "Together these used 36 vCPU-minutes."]}}